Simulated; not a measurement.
{"formula": "C24H32N10NiO10", "space_group": "P-1", "property": "effective masses", "method": {"name": "r²SCAN+rVV10 without spin–orbit coupling or phonons, as the bare bands' conductivity masses, averaged over each edge's carriers at 300 K", "program": "The DFT code and BoltzTraP2 26.3.1"}, "notes": ["A carrier's mass is the harmonic mean over directions.", "The distance to the next band is the least at one k-point, among the states within 0.1 eV of the edge.", "A density-of-states mass is that of one band with both spins which would hold as many carriers.", "The moments are held in their order, which a real crystal may have lost at 300 K. Another order, even of nearly the same energy, can halve or double a heavy mass.", "Values are capped at 50 mₑ. A heavier mass is only rough, and the interpolation's noise can make it far too light.", "Coordinates of k are in the reciprocal axes of the conventional cell.", "The remaining notes are on the crystal's structure and ground state.", "Without a U, the gap in r²SCAN+rVV10 of a compound with moments on an open d shell can be several times too narrow.", "r²SCAN+rVV10 can choose the wrong magnetic order, or give one to a crystal that really has none."], "caution": "Some of these results are doubtful; see the notes after them.", "values": {"electron_mass_mₑ": 14, "electron_masses_by_direction_mₑ": {"at 12° from [01−1]": 10, "at 17° from a": 14, "at 16° from [011]": 29}, "electron_density_of_states_mass_mₑ": 9.0, "effective_density_of_conduction_states_at_300_K_per_cm3": 6.7e+20, "conduction_bottom_at": "near k = (−0.1, 0.32, 0.33)", "distance_to_the_next_conduction_band_of_its_spin_eV": 0.04, "distance_to_the_conduction_bottom_of_the_other_spin_eV": 0.0, "hole_mass_mₑ": 16, "hole_masses_by_direction_mₑ": {"at 5° from [1−10]": 8.5, "at 8° from [110]": 15, "at 3° from the normal to the ab plane": "over 50"}, "hole_density_of_states_mass_mₑ": 6.2, "effective_density_of_valence_states_at_300_K_per_cm3": 3.8e+20, "valence_top_at": "Γ", "distance_to_the_next_valence_band_of_its_spin_eV": 0.02, "distance_to_the_valence_top_of_the_other_spin_eV": 0.07}, "structure": {"cell": {"a": 8.615, "b": 9.222, "c": 9.736, "alpha": 104.45, "beta": 101.37, "gamma": 107.07}, "sites": [["Ni", "1a", 0, 0, 0], ["C", "2i", 0.0662, 0.5176, 0.3505], ["C", "2i", 0.1174, 0.581, 0.7319], ["C", "2i", 0.1402, 0.6761, 0.3575], ["C", "2i", 0.1658, 0.4518, 0.4265], ["C", "2i", 0.1924, 0.3827, 0.0586], ["C", "2i", 0.2828, 0.8415, 0.099], ["C", "2i", 0.3103, 0.7597, 0.4357], ["C", "2i", 0.3334, 0.5449, 0.5035], ["C", "2i", 0.3336, 0.2344, 0.105], ["C", "2i", 0.3578, 0.0905, 0.1156], ["C", "2i", 0.3613, 0.4774, 0.1054], ["C", "2i", 0.4563, 0.9081, 0.158], ["O", "2i", 0.028, 0.9568, 0.7843], ["O", "2i", 0.1694, 0.7269, 0.7416], ["O", "2i", 0.2077, 0.5111, 0.7848], ["O", "2i", 0.2364, 0.2114, 0.7162], ["O", "2i", 0.2514, 0.1104, 0.4279], ["N", "2i", 0.1758, 0.2311, 0.059], ["N", "2i", 0.2218, 0.9561, 0.0728], ["N", "2i", 0.4071, 0.6958, 0.5071], ["N", "2i", 0.4491, 0.3812, 0.1343], ["N", "2i", 0.5013, 0.0662, 0.1672], ["H", "2i", 0.0822, 0.0752, 0.2933], ["H", "2i", 0.0688, 0.8667, 0.7631], ["H", "2i", 0.0681, 0.7348, 0.3028], ["H", "2i", 0.0839, 0.4147, 0.0242], ["H", "2i", 0.1132, 0.3311, 0.4292], ["H", "2i", 0.1611, 0.1312, 0.7464], ["H", "2i", 0.2008, 0.719, 0.0737], ["H", "2i", 0.2395, 0.1415, 0.5282], ["H", "2i", 0.2091, 0.3084, 0.743], ["H", "2i", 0.3704, 0.8829, 0.441], ["H", "2i", 0.3669, 0.1809, 0.4372], ["H", "2i", 0.3757, 0.8492, 0.7968], ["H", "2i", 0.4116, 0.4967, 0.5662], ["H", "2i", 0.4266, 0.6013, 0.1194], ["H", "2i", 0.4187, 0.5859, 0.835], ["H", "2i", 0.4499, 0.1409, 0.8055]], "relaxed_in": "r²SCAN+rVV10", "starting_structure": "a measured one from the Crystallography Open Database"}, "ground_state": {"method": "r²SCAN+rVV10", "program": "dft", "energy_above_hull_meV_per_atom": 153, "magnetic_order": "ferromagnetic", "kind_of_order_is_decided_in_this_method": false}, "notes_on_the_results": {"notes": ["Holes, whose edge lies at Γ: 8.52 mₑ at 5° from [1−10], 15.4 at 8° from [110] and 120 at 3° from the normal to the ab plane, with a harmonic mean of 15.7. Their density-of-states mass, that of one band with both spins which would hold as many carriers as all their valleys do, is 6.16 mₑ. At the edge's own wavevector, the next band of its spin lies 0.17 eV lower. Among the states within 0.1 eV of the edge, that vertical distance falls to about 0.02 eV. The other spin's edge lies about 0.07 eV lower.", "The remaining notes are on the crystal's structure and ground state.", "Its volume ends 7% smaller than in the measured structure from which it began. The calculation leaves out thermal and zero-point expansion.", "The magnetic order is undecided, since the lowest states are too close to rank with confidence. The spins lie 8.6 Å or more apart and hardly couple, so they would be paramagnetic at all but the lowest temperatures."], "on_the_method": {"known_error": "We have no test on magnets or on crystals of molecules or on bands as narrow as its electrons' and holes', whose masses depend strongly on the functional, and whose real carriers often hop as small polarons."}}, "run_times": {"this_property": ["r²SCAN+rVV10 single point with band energies, 5 runs (77 atoms, 64 k-points, spin-polarised): from 44 s (bands at 1 k-point) to 3.3 min (bands at 320 k-points) on 16 vCPUs (AMD EPYC), summing to 9.6 min.", "BoltzTraP2, band interpolation and Boltzmann transport (77 atoms, 9 bands, 266 irreducible k-points): 3 s on 4 vCPUs (AMD EPYC).", "Together these used 2.6 vCPU-hours."]}}